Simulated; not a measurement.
{"formula": "VNi6Ir2", "space_group": "C2/m", "property": "magnetocrystalline anisotropy and orbital moments", "method": {"name": "r²SCAN with spin–orbit coupling, in the projected form, by second variation, summed by tetrahedra, without the spins' canting", "program": "dft", "known_error": "On 20 ferromagnetic metals in our tests, given their measured structures and orders, it had the measured easy direction for 16 and the anisotropy constant within a factor of two for 10, but another order can reverse its sign. r²SCAN has no unique form for spins that can tilt. On 60 random magnets with small cells, in the DFT code but with smearing, older PAW data and coarser k-meshes, the spin–orbit part in its multicollinear form, which we trust less, differed from the projected form's by a median of 21%, and had the other sign for 6."}, "notes": ["The anisotropy field is 2K/M, the magnetic hardness is √(K/μ₀M²), and the bound on the energy product is for a coercivity as large as that field.", "With so heavy an element, second variation can be a third off a self-consistent result.", "The anisotropy is for 0 K, and includes the dipolar energy. We haven't tested the orbital moments against measurements.", "The remaining notes are on the crystal's structure and ground state.", "r²SCAN can give a metal moments that are too large, or that the real one lacks, and can choose the wrong order."], "values": {"anisotropy_constant_MJ_per_m3": 5.98, "anisotropy_energy_meV_per_magnetic_atom": 0.56, "easy_axis": "[201]", "hard_axis": "b", "direction_is_clear_of_the_k_point_error": true, "anisotropy_field_T": 36, "magnetic_hardness_parameter": 6.58, "bound_on_the_energy_product_kJ_per_m3": 35, "spin_magnetisation_T": 0.42, "orbital_moments_μB": {"spins along [201]": {"V": -0.009, "Ni1": 0.033, "Ni2": 0.043, "Ni3": 0.047, "Ir": 0.057}, "spins along [0.03 0 1]": {"V": 0.003, "Ni1": 0.019, "Ni2": 0.032, "Ni3": 0.043, "Ir": 0.069}}}, "structure": {"cell": {"a": 10.9, "b": 3.55, "c": 5.73, "beta": 108.8}, "sites": [["V", "2a", 0, 0, 0], ["Ni", "4i", 0.116, 0, 0.6771], ["Ni", "4i", 0.2246, 0, 0.3335], ["Ni", "4i", 0.3296, 0, 0.9984], ["Ir", "4i", 0.4444, 0, 0.6726]], "relaxed_in": "r²SCAN", "starting_structure": "a calculated one from the Alexandria database"}, "ground_state": {"method": "r²SCAN", "program": "dft", "energy_above_hull_meV_per_atom": 59, "magnetic_order": "ferrimagnetic"}, "notes_on_the_results": {"notes": ["In the calculated order, spins are parallel out to 2.53 Å, and opposed in all of the Ni1–V pairs at 2.56 Å and in all of the Ni3–V pairs at 2.57 Å. An element's sites are numbered as they come in the structure. The real crystal's pattern can be another.", "Spin–orbit coupling is added to the collinear state by second variation. In r²SCAN the spin moments within atomic spheres are V −0.38, Ni1 0.64, Ni2 0.61, Ni3 0.70, Ir 0.30 μB. The magnetic atoms are taken to be those of V, Ni1, Ni2 and Ni3.", "The easiest direction is [201]. Spins along [0.03 0 1] cost 0.56 meV per magnetic atom more, and along b, the hardest, 0.66. The barrier between the first two is K = 5.98 MJ/m³, to within about 0.18 from the k-points and how they are summed.", "In meV per magnetic atom, the energy along [0.03 0 1] less that along [201] is made of +0.55 from spin–orbit coupling in second variation with smearing, +0.01 from removing the smearing and +0.00 from the dipolar fields between the atoms (without a sample's shape). Half the change in each element's spin–orbit energy is V +0.00, Ni −0.04, Ir +0.61. That splits what two elements cause together equally between them, and would add up to the first part if second order were exact.", "Orbital moments are means over a site's atoms, projected on orthogonalised (Löwdin) atomic orbitals, in second variation, and positive where parallel to the atom's spin.", "The dipolar part is summed over the spin density of the run without spin–orbit coupling. It leaves out each atom's field on itself, taking an atom to be all the points that lie nearest to it.", "In its projected form, r²SCAN sees the spin density only along the direction that is being tested, so a tilt of the spins away from that direction has no exchange field. Symmetry lets the spins cant when they lie along some of these directions. The projected form leaves out the energy of that canting, which can exceed the whole anisotropy, and reverse its sign.", "The finest k-mesh has 3,456 points. The directions' energies are summed on it by tetrahedra, which have no smearing but converge more slowly with the k-mesh. The density, the spin and orbital moments and the elements' shares have a Gaussian smearing of 0.1 eV. The PAW data and the cutoff, of 627 eV, are the defaults of the DFT code."]}, "run_times": {"this_property": ["r²SCAN single point (9 atoms, 432 k-points, spin-polarised): 44 s on 8 vCPUs (Intel Xeon).", "NumPy and SciPy, dipolar sum over the spin density: 6 s on 8 vCPUs (Intel Xeon).", "r²SCAN single point with force-theorem magnetic anisotropy, continued from the converged state (9 atoms, 432 k-points, 3,456-point k-mesh for the non-self-consistent bands, spin-polarised): 7.7 min on 8 vCPUs (Intel Xeon).", "Together these used 68 vCPU-minutes."]}}